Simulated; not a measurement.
{"material": "amorphous SiO₂/largely crystalline HfO₂ with an oxide layer of 50% Ca and 50% Po", "family": "dipole layers between amorphous silica and largely crystalline hafnia", "design": {"dopant": "Ca", "codopant": "Po", "share": 50}, "added_cations_1e14_per_cm2": {"Ca": 3.63, "Po": 3.63}, "method": "Learned potentials made this structure. NEP89 quenched the two films, and PET-MAD relaxed them, and then, with every mass set to 25 u, melted the middle of the stack at 5000 K, held it at 3200 K for 4.5 ps, cooled it to 1400 K in 9 ps and then to 100 K, and relaxed it. r²SCAN at 500 eV (PAW, Γ point, dipole correction) then relaxed it for up to 12 steps, towards 0.12 eV/Å. Atoms tagged 0 stayed where the potentials put them, and those tagged 2 moved as one body. The undoped stacks' and crystalline oxides' values were calculated beforehand in the DFT code, with the same PAW files. A threshold shift is the vacuum step of a blank, which is the same stack with a layer of HfO₂, less this stack's.", "check_against_measurements": "This method missed its check: for six elements, differences between mean shifts were 0.32 V off, where 0.25 was allowed and predicting no change gives 0.44. That supports a large change's direction, and not its size. The other quantities are unchecked. No measured shift was compared for Ca. No measured shift was compared for Po.", "limits": "There is no silicon channel, gate metal or fixed charge, and the layer was put at the interface by hand. The potentials have no explicit long-range electrostatics. PET-MAD's energies favour large dipoles more than r²SCAN's do, so it probably exaggerates differences between layers. The slab's free faces can set its gap. The melt's height is fixed by an assumed volume for each oxide, which the added thickness mostly repeats.", "note": "This is one small glass. Its step scatters from glass to glass by 0.6 to 1.2 V, depending on the layer, so only the mean of many is a prediction. A state's shares are as the DFT code divides it among the atoms, and another division would give other shares.", "zero_of_the_shifts": "The blank only adds HfO₂ to HfO₂, which should shift nothing, yet its vacuum step lies 0.26 ± 0.05 V from that of the stack with no layer, for an unknown cause. So the zero of these shifts is unsure by about that much, and those from the blank were mostly more negative than the measured ones.", "threshold_shift_of_all_cells_V": {"mean": -0.968, "standard_error": 0.074, "cells": 127, "mean_from_the_stack_with_no_layer": -0.707}, "r2SCAN": {"vacuum_step_hafnia_less_silica_eV": -0.425, "slab_gap_eV": 3.174, "highest_filled_state_shares": {"O": 0.95, "Si": 0.0, "Hf": 0.05, "Ca": 0.0, "Po": 0.0}, "lowest_empty_state_shares": {"O": 0.46, "Si": 0.03, "Hf": 0.0, "Ca": 0.02, "Po": 0.48}, "threshold_shift_V": -1.168, "largest_force_left_eV_per_angstrom": 0.072, "dopants": {"Ca": {"effective_coordination_number": 4.61, "oxygen_bond_angstrom": 2.304, "share_of_its_oxygens_on_Si": 0.07, "share_of_its_oxygens_on_Hf": 0.71}, "Po": {"effective_coordination_number": 3.76, "oxygen_bond_angstrom": 2.097, "share_of_its_oxygens_on_Si": 0.33, "share_of_its_oxygens_on_Hf": 0.25}}, "Si_O_Si_bridges": 45, "oxygens_on_one_Si": 6, "O_O_bonds": 0}, "structure_from_the_learned_potentials": {"cell_angstrom": [10.5, 10.5, 29.0], "elements": "O O O Si O O Si O O Si Si Si O O Si Si O Si O Si O Si Si Si O O Si O Si O O O Si Si O O Si O O Si O O Si O O O O O O O O O O Si O Si Si O O Si O O O O O O O O Si O O O O O O O Hf Hf Hf Hf Hf Hf O Hf O Hf O O O O Hf O Hf O O O Hf O O Hf O O O O O O Hf Hf O O O O Hf Hf O O O O O O O O O O Hf O O O O O Hf Hf Hf Hf O Hf O Hf O O O O O Hf O Ca O Ca Ca Po O O O O Po O O Po Po O Ca O O O", "tags": "10010000100000111011110111110010001010000100001011110011000110000111010121122221211111121222112222112211111121212121211121222121221122221212122111111111111111111111", "positions_angstrom": [[0.709, 0.462, 12.604], [1.394, 6.51, 7.355], [8.62, 4.161, 5.097], [0.452, 6.823, 11.01], [8.257, 10.079, 8.637], [5.277, 7.773, 5.569], [3.845, 8.242, 6.137], [9.301, 0.424, 6.536], [7.998, 3.552, 11.746], [4.896, 7.31, 8.848], [1.675, 0.043, 8.723], [8.517, 4.153, 8.225], [9.757, 8.275, 7.269], [2.667, 0.768, 7.686], [8.202, 10.165, 10.248], [6.956, 2.499, 11.032], [5.646, 2.475, 11.976], [6.628, 7.547, 6.423], [4.239, 5.92, 9.415], [0.931, 2.114, 12.596], [4.248, 1.826, 9.877], [4.604, 6.462, 12.855], [4.367, 3.67, 6.14], [5.88, 8.565, 11.385], [9.697, 9.976, 10.794], [0.95, 2.731, 14.033], [9.405, 4.183, 11.163], [0.542, 8.156, 11.974], [2.022, 5.938, 5.972], [6.277, 7.185, 7.99], [5.896, 7.088, 12.059], [3.202, 4.806, 6.006], [3.911, 0.792, 6.675], [8.727, 9.536, 7.186], [6.466, 2.865, 9.502], [3.847, 7.892, 7.741], [10.299, 9.627, 12.252], [3.892, 2.138, 5.717], [4.679, 3.568, 7.729], [0.535, 7.675, 8.075], [0.061, 2.708, 6.266], [5.191, 5.627, 14.094], [7.195, 4.681, 5.768], [7.486, 8.92, 6.355], [1.434, 8.998, 8.319], [0.747, 5.16, 5.255], [6.793, 9.966, 16.44], [3.81, 9.864, 5.894], [10.437, 7.204, 9.516], [7.35, 8.94, 10.866], [5.375, 9.681, 12.449], [2.524, 2.228, 12.06], [7.202, 4.192, 7.306], [10.064, 4.243, 5.917], [10.03, 5.621, 11.691], [3.179, 5.254, 10.474], [5.148, 2.332, 8.658], [7.341, 6.294, 5.706], [0.371, 0.977, 8.522], [2.812, 2.148, 10.465], [2.109, 0.662, 10.17], [2.702, 7.331, 5.383], [9.688, 4.899, 7.368], [8.979, 2.593, 8.342], [5.714, 4.137, 5.29], [1.93, 6.232, 10.728], [2.646, 3.757, 10.032], [8.81, 4.676, 9.715], [9.943, 1.676, 7.39], [3.958, 5.233, 11.917], [5.21, 1.019, 7.671], [4.967, 8.406, 10.036], [9.96, 0.686, 23.903], [1.401, 9.415, 18.317], [9.99, 4.167, 20.174], [1.211, 3.08, 21.887], [2.963, 4.497, 22.368], [1.21, 1.834, 23.475], [8.216, 7.079, 23.478], [6.492, 0.194, 18.578], [6.463, 4.498, 22.367], [8.272, 2.87, 19.765], [8.244, 1.497, 18.103], [8.112, 8.04, 19.802], [9.829, 7.026, 19.568], [2.926, 5.467, 18.597], [3.274, 9.349, 15.402], [8.222, 8.328, 21.895], [6.501, 3.369, 14.539], [1.212, 5.607, 22.088], [9.963, 9.743, 22.381], [1.214, 8.329, 21.894], [1.175, 2.879, 19.687], [1.373, 4.109, 18.066], [9.966, 8.375, 23.857], [2.962, 8.377, 23.851], [8.212, 1.832, 23.473], [2.96, 3.13, 23.843], [6.363, 9.453, 20.243], [4.668, 8.051, 19.81], [9.961, 3.128, 23.848], [4.711, 0.359, 22.084], [10.139, 9.48, 20.247], [7.959, 4.215, 18.275], [4.75, 9.374, 18.238], [3.066, 9.512, 20.236], [3.032, 0.282, 18.621], [6.316, 5.451, 18.569], [4.714, 5.611, 22.08], [2.908, 4.237, 20.23], [6.46, 3.128, 23.839], [2.892, 6.914, 20.066], [2.96, 9.745, 22.377], [10.037, 0.134, 18.53], [2.967, 5.934, 23.896], [6.402, 6.853, 20.124], [8.214, 0.355, 22.088], [7.328, 7.301, 17.917], [6.396, 4.196, 20.259], [4.485, 1.157, 14.304], [2.962, 0.689, 23.899], [7.589, 7.748, 15.095], [1.21, 0.357, 22.09], [4.709, 3.085, 21.884], [6.461, 9.746, 22.376], [1.258, 1.402, 18.031], [6.464, 5.935, 23.895], [8.989, 4.474, 15.752], [8.218, 3.08, 21.886], [8.214, 5.608, 22.084], [8.583, 10.006, 15.28], [4.747, 2.805, 19.766], [4.71, 1.835, 23.469], [4.715, 7.081, 23.474], [9.962, 5.933, 23.9], [9.963, 4.495, 22.372], [8.259, 9.592, 18.599], [1.214, 7.08, 23.479], [4.598, 6.698, 18.183], [6.465, 8.377, 23.848], [10.0, 1.673, 19.901], [4.713, 8.333, 21.892], [6.459, 0.688, 23.897], [1.142, 7.986, 19.735], [4.66, 4.192, 18.285], [1.431, 8.446, 16.308], [4.751, 1.394, 18.183], [0.083, 2.644, 15.924], [9.952, 5.4, 18.032], [4.705, 3.069, 13.656], [10.057, 9.748, 16.517], [0.012, 2.988, 11.486], [1.466, 6.776, 17.9], [9.308, 9.436, 13.495], [7.47, 5.416, 14.65], [6.51, 1.694, 19.979], [3.56, 7.64, 13.208], [3.537, 9.854, 13.484], [6.026, 7.977, 16.413], [6.422, 5.536, 16.375], [7.421, 2.755, 16.44], [7.623, 1.043, 10.864], [2.948, 1.716, 19.997], [8.777, 1.401, 15.275]]}, "structure_after_r2SCAN": {"cell_angstrom": [10.5, 10.5, 29.0], "elements": "O O O Si O O Si O O Si Si Si O O Si Si O Si O Si O Si Si Si O O Si O Si O O O Si Si O O Si O O Si O O Si O O O O O O O O O O Si O Si Si O O Si O O O O O O O O Si O O O O O O O Hf Hf Hf Hf Hf Hf O Hf O Hf O O O O Hf O Hf O O O Hf O O Hf O O O O O O Hf Hf O O O O Hf Hf O O O O O O O O O O Hf O O O O O Hf Hf Hf Hf O Hf O Hf O O O O O Hf O Ca O Ca Ca Po O O O O Po O O Po Po O Ca O O O", "tags": "10010000100000111011110111110010001010000100001011110011000110000111010121122221211111121222112222112211111121212121211121222121221122221212122111111111111111111111", "positions_angstrom": [[0.678, 0.349, 12.602], [1.394, 6.51, 7.355], [8.62, 4.161, 5.097], [0.501, 6.729, 10.992], [8.257, 10.079, 8.637], [5.277, 7.773, 5.569], [3.845, 8.242, 6.137], [9.301, 0.424, 6.536], [7.979, 3.476, 11.744], [4.896, 7.31, 8.848], [1.675, 0.043, 8.723], [8.517, 4.153, 8.225], [9.757, 8.275, 7.269], [2.667, 0.768, 7.686], [8.224, 10.065, 10.249], [6.962, 2.38, 11.038], [5.662, 2.235, 11.976], [6.628, 7.547, 6.423], [4.212, 5.894, 9.331], [0.909, 2.008, 12.6], [4.222, 1.858, 9.868], [4.801, 6.04, 12.718], [4.367, 3.67, 6.14], [5.968, 8.322, 11.414], [9.728, 9.841, 10.76], [0.927, 2.568, 14.06], [9.395, 4.11, 11.16], [0.652, 8.068, 11.943], [2.022, 5.938, 5.972], [6.277, 7.185, 7.99], [6.034, 6.773, 11.905], [3.202, 4.806, 6.006], [3.911, 0.792, 6.675], [8.727, 9.536, 7.186], [6.479, 2.788, 9.515], [3.847, 7.892, 7.741], [10.32, 9.492, 12.223], [3.892, 2.138, 5.717], [4.679, 3.568, 7.729], [0.535, 7.675, 8.075], [0.061, 2.708, 6.266], [5.423, 5.086, 13.852], [7.195, 4.681, 5.768], [7.486, 8.92, 6.355], [1.434, 8.998, 8.319], [0.747, 5.16, 5.255], [6.784, 9.248, 16.376], [3.81, 9.864, 5.894], [10.476, 7.143, 9.51], [7.383, 8.82, 10.84], [5.478, 9.289, 12.615], [2.478, 2.203, 12.03], [7.202, 4.192, 7.306], [10.064, 4.243, 5.917], [10.063, 5.537, 11.678], [3.186, 5.148, 10.373], [5.148, 2.332, 8.658], [7.341, 6.294, 5.706], [0.371, 0.977, 8.522], [2.767, 2.129, 10.438], [2.113, 0.618, 10.171], [2.702, 7.331, 5.383], [9.688, 4.899, 7.368], [8.979, 2.593, 8.342], [5.714, 4.137, 5.29], [1.98, 6.144, 10.744], [2.537, 3.698, 9.908], [8.789, 4.646, 9.729], [9.943, 1.676, 7.39], [4.051, 4.936, 11.733], [5.21, 1.019, 7.671], [4.973, 8.321, 10.102], [9.887, -0.15, 23.882], [1.332, 8.625, 18.295], [9.927, 3.346, 20.145], [1.138, 2.244, 21.867], [2.891, 3.661, 22.348], [1.138, 0.998, 23.454], [8.144, 6.243, 23.458], [6.434, -0.57, 18.582], [6.39, 3.662, 22.347], [8.192, 2.073, 19.758], [8.121, 0.724, 18.12], [8.059, 7.259, 19.787], [9.773, 6.236, 19.572], [2.868, 4.674, 18.582], [3.162, 8.846, 15.364], [8.149, 7.492, 21.875], [6.539, 2.706, 14.558], [1.14, 4.771, 22.067], [9.891, 8.907, 22.36], [1.142, 7.493, 21.874], [1.102, 2.073, 19.672], [1.313, 3.307, 18.024], [9.894, 7.539, 23.837], [2.889, 7.541, 23.83], [8.139, 0.996, 23.452], [2.888, 2.294, 23.823], [6.306, 8.64, 20.216], [4.612, 7.25, 19.782], [9.888, 2.292, 23.828], [4.639, -0.477, 22.064], [10.074, 8.675, 20.213], [7.898, 3.448, 18.276], [4.735, 8.568, 18.189], [3.002, 8.688, 20.192], [2.964, -0.51, 18.599], [6.242, 4.658, 18.535], [4.641, 4.775, 22.059], [2.841, 3.416, 20.193], [6.387, 2.292, 23.818], [2.834, 6.097, 20.047], [2.888, 8.909, 22.357], [9.976, -0.674, 18.507], [2.894, 5.098, 23.876], [6.346, 6.048, 20.071], [8.142, -0.481, 22.068], [7.323, 6.514, 17.876], [6.306, 3.391, 20.221], [4.309, 0.726, 14.213], [2.889, -0.147, 23.879], [7.656, 7.009, 15.088], [1.137, -0.479, 22.07], [4.637, 2.249, 21.864], [6.389, 8.91, 22.356], [1.202, 0.613, 17.987], [6.391, 5.099, 23.875], [9.069, 3.849, 15.845], [8.145, 2.244, 21.866], [8.142, 4.772, 22.064], [8.601, 9.374, 15.269], [4.668, 2.008, 19.752], [4.638, 0.999, 23.448], [4.642, 6.245, 23.454], [9.89, 5.097, 23.88], [9.891, 3.659, 22.352], [8.2, 8.805, 18.562], [1.141, 6.244, 23.459], [4.534, 5.914, 18.135], [6.392, 7.541, 23.828], [9.933, 0.856, 19.857], [4.64, 7.497, 21.872], [6.387, -0.148, 23.877], [1.088, 7.189, 19.723], [4.592, 3.397, 18.246], [1.418, 7.669, 16.298], [4.678, 0.603, 18.182], [0.298, 2.034, 16.017], [9.894, 4.637, 18.035], [4.742, 2.645, 13.696], [10.019, 8.878, 16.469], [-0.028, 2.896, 11.503], [1.418, 5.997, 17.876], [9.289, 9.148, 13.393], [7.588, 4.758, 14.707], [6.422, 0.886, 20.001], [3.765, 7.168, 13.231], [3.554, 9.347, 13.49], [6.081, 7.242, 16.41], [6.368, 4.808, 16.31], [7.523, 2.079, 16.437], [7.678, 0.947, 10.875], [2.865, 0.898, 19.979], [8.97, 0.735, 15.443]]}, "run_times": ["melt and quench of 2 cells with the learned potential PET-MAD, 64 runs (164 atoms): 1,978 to 8,835 s each on 4 vCPUs (AMD EPYC, Intel Xeon).", "r²SCAN relaxation, 127 runs (164 atoms): 495 to 2,556 s each on 16 vCPUs (AMD EPYC, Intel Xeon).", "HSE06 single point, 4 runs (164 atoms): 1,406 to 2,789 s each on 16 vCPUs (Intel Xeon)."]}